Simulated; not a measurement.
{"formula": "Y2PtCu", "space_group": "Pmc2_1", "property": "electric field gradients and quadrupole couplings", "method": {"name": "r²SCAN", "program": "dft", "known_error": "These runs use's own PAW data, which differ from the ground state's."}, "notes": ["The gradients are for atoms at rest. Vzz is the tensor's principal value of largest size. A coupling is the size of eQVzz/h, for the isotope's tabulated quadrupole moment Q (Stone, IAEA, INDC(NDS)-0833, 2021). A site's number counts its element's sites in the structure's order.", "Spin–orbit coupling is left out, which can move the gradients at and beside Pt. In our tests it moved some heavy elements' by next to nothing, and Bi's in Bi₂Se₃ by over half.", "We haven't compared a gradient at Pt with measurement, so the known error doesn't cover it."], "caution": "Some of these results are doubtful; see the notes after them.", "values": {"sites": {"Y1": {"Vzz_1e21_V_per_m2": -5.68, "asymmetry": 0.13}, "Y2": {"Vzz_1e21_V_per_m2": 6.79, "asymmetry": 0.33}, "Pt": {"Vzz_1e21_V_per_m2": -21.2, "asymmetry": 0.75, "Vzz_axis": "along a"}, "Cu": {"Vzz_1e21_V_per_m2": -4.28, "asymmetry": 0.75, "isotope": "63Cu", "quadrupole_coupling_size_MHz": 22.8, "highest_NQR_line_MHz": 12.4}}}, "structure": {"cell": {"a": 4.436, "b": 5.509, "c": 7.155}, "sites": [["Y", "2a", 0, 0.1175, 0], ["Y", "2b", 0.5, 0.3932, 0.3676], ["Pt", "2a", 0, 0.381, 0.6474], ["Cu", "2b", 0.5, 0.1117, 0.7192]], "relaxed_in": "r²SCAN", "starting_structure": "a guess, made by putting other elements into another crystal's structure, and relaxing or resizing it with learned potentials"}, "ground_state": {"method": "r²SCAN", "program": "dft", "energy_above_hull_meV_per_atom": 0, "magnetic_order": "none"}, "notes_on_the_results": {"notes": ["By Löwdin's projections in the DFT code, Pt's d orbitals hold 9.06 electrons, and dxy + dx²−y² − (dxz + dyz)/2 − dz² is +0.01, with z along the axis of Vzz. These counts move charge from anions to cations, so they compare only between sites with like neighbours, and to about 0.03 electron. A positive imbalance makes Vzz more positive, but uneven p orbitals, which aren't counted, often outweigh it.", "The gradient at Pt is what is left of large parts that cancel.", "At Y1, Y2 and Cu, a coarser mesh of k-points may change the gradient by up to a quarter, or by 0.04 × 10²¹ V/m² where it is small."]}, "run_times": {"this_property": ["r²SCAN single point with electric field gradients (8 atoms, 2,288 k-points): 4.1 min on 4 vCPUs (Intel Xeon).", "r²SCAN single point with electric field gradients on a coarser k-mesh as a check (8 atoms, 1,078 k-points): 2.3 min on 4 vCPUs (Intel Xeon).", "r²SCAN single point (8 atoms, 480 k-points): 41 s on 4 vCPUs (AMD EPYC).", "Together these used 28 vCPU-minutes."]}}